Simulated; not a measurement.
{"formula": "BaRu2Ge2", "space_group": "Fddd", "property": "orbital make-up of the electronic states", "method": {"name": "r²SCAN, with Löwdin's projections of the states", "program": "our DFT code", "known_error": "In our tests on 61 crystals, our DFT code and VASP agreed within 0.05 eV on a centre and 1 point on a share nine times in ten, but another choice of orbitals often changes a share by 10 to 60% of itself, and typically moves a centre by 0.1 eV, or by 0.3 for an early metal's d and 0.7 for a metal's p."}, "notes": ["Our DFT code projects the states on free atoms' orbitals, made orthogonal by Löwdin's method, and our own script averages over energy, so counts and shares are approximate.", "A shell's centre is the mean energy of the middle 80% of its filled states, over all its element's atoms, and its marks are the means around their 10% and 90% points. Its count includes its share of the bonds, so a formally empty shell has one too.", "Energies are from the Fermi level, and states are counted down to −12 eV, or −17 for Ba 5p, Ge 4s and Ge 4p. A shell may have gaps between its marks, so its centre is a mean and needn't be a level. Weight in a distant band can pull a mark far out, and the centre too.", "Densities of states are of both spins, and are converged to about 5%, except beside narrow peaks and in dips. Those at the Fermi level are averaged over about 0.1 eV, so beside a steep edge they take in its tail.", "The rest of the states lies in shells that aren't named, such as most elements' outer s, or in no orbital, as between the atoms. Most metals' empty p shells aren't projected on, so their neighbours' counts and shares take in part of that weight.", "The empty d shell of Ba is projected on for the shares, and not for the counts.", "The d shell of Ba is wide enough to take in part of the neighbours' states, so its weight at the Fermi level can be too high.", "These states are calculated without spin–orbit coupling, which would split Ba 5p."], "structure": {"origin_choice": 2, "cell": {"a": 6.479, "b": 10.573, "c": 12.608}, "sites": [["Ba", "8a", 0.125, 0.125, 0.125], ["Ru", "16g", 0.125, 0.125, 0.5011], ["Ge", "16f", 0.125, 0.4487, 0.125]], "relaxed_in": "r²SCAN", "starting_structure": "a calculated one from the Materials Project"}, "values": {"filled_shells": {"Ba 5p": {"electrons_per_atom": 6.0, "centre_eV": -13.34, "lower_mark_eV": -13.5, "upper_mark_eV": -12.6}, "Ru 4d": {"electrons_per_atom": 7.6, "centre_eV": -2.04, "lower_mark_eV": -4.3, "upper_mark_eV": -0.8}, "Ge 4s": {"electrons_per_atom": 1.4, "centre_eV": -8.77, "lower_mark_eV": -9.5, "upper_mark_eV": -6.4}, "Ge 4p": {"electrons_per_atom": 2.8, "centre_eV": -2.98, "lower_mark_eV": -4.8, "upper_mark_eV": -1.2}}, "states_at_the_fermi_level_per_eV_per_atom": 0.27, "mean_states_per_eV_per_atom_in_ranges_from_the_fermi_level": {"−1.5 to 0 eV": 1.06, "−0.3 to 0 eV": 0.34, "0 to 0.3 eV": 0.21, "0 to 1.5 eV": 0.45}, "shares_at_the_fermi_level_percent": {"Ru 4d": 58, "Ge 4p": 22, "Ba 5d": 11, "Ge 4s": 2, "the rest": 6}, "states_at_the_fermi_level_per_eV_per_atom_of_its_element": {"Ba 5d": 0.15, "Ru 4d": 0.39, "Ge 4s": 0.013, "Ge 4p": 0.15}}, "ground_state": {"method": "r²SCAN", "program": "our DFT code", "energy_above_hull_meV_per_atom": 0, "magnetic_order": "none"}, "notes_on_the_results": {"notes": ["Within 1.5 eV of the Fermi level the density of states, per eV and atom and averaged over about 0.1 eV, is highest (2.07) at −1.20 eV. It stays above half of that from −1.43 to −0.68 eV. Within 1.5 eV of the Fermi level it is lowest (0.19) at +0.10 eV."]}, "run_times": {"this_property": ["Our DFT code, r²SCAN single point with density of states, 2 runs (10 atoms, 7×7×7 k-mesh, 13×13×13 k-mesh for the density of states): 31 to 43 s each on 16 vCPUs (AMD EPYC).", "Of these, the runs added for the analysis of the shells used 11 vCPU-minutes.", "Of these, the runs added for the analysis of the Fermi level used 8.3 vCPU-minutes."]}}